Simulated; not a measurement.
{"material": "amorphous Co₅₇Fe₂₈B₈Zr₇", "nominal_atomic_percent": {"B": 8.0, "Co": 57.0, "Fe": 28.0, "Zr": 7.0}, "how_its_cells_were_made": "The learned potential PET-OMat-S 1.0 cooled 4 melts of about 100 atoms (starting temperature 2600 to 2900 K) at 71 to 80 K/ps, with its pressure corrected to DFT's, to 45% of their starting temperature, and then to 300 K in a few ps. VASP, in r²SCAN at one k-point, with collinear spin from a ferromagnetic start, then relaxed each glass's atoms and volume at 0 K. So fast a quench leaves more disorder than a real glass has, and the composition may really crystallise or unmix.", "cell": "Number 1 of 4. One cell's values scatter about the glass's.", "atoms_in_the_cell": {"B": 8, "Co": 56, "Fe": 28, "Zr": 7}, "structure": {"method": "A learned potential's quench, relaxed in r²SCAN by VASP.", "cubic_cell_side_angstrom": 10.473, "positions_angstrom": {"B": [[7.6, 6.64, 1.49], [8.93, 2.45, 6.89], [9.02, 0.9, 9.63], [8.5, 6.33, 9.08], [0.31, 10.08, 6.77], [9.3, 3.79, 0.08], [10.14, 9.22, 1.6], [2.15, 4.63, 2.47]], "Co": [[6.81, 4.54, 5.76], [1.74, 6.79, 8.21], [6.3, 0.37, 1.55], [6.81, 4.51, 1.31], [9.03, 0.58, 5.9], [2.33, 6.4, 1.64], [6.39, 5.71, 7.83], [7.2, 9.47, 5.97], [9.05, 5.64, 0.73], [0.73, 10.14, 4.77], [9.24, 9.6, 8.23], [7.98, 5.54, 3.24], [8.57, 8.07, 10.37], [3.11, 10.11, 3.35], [7.33, 2.31, 2.79], [4.49, 6.54, 0.43], [9.19, 7.54, 2.26], [2.98, 8.04, 9.98], [1.93, 9.46, 1.0], [4.26, 6.41, 8.46], [4.2, 4.74, 5.34], [8.73, 4.75, 7.4], [1.18, 9.1, 8.36], [3.39, 8.38, 4.93], [7.57, 7.84, 4.08], [9.84, 6.84, 4.53], [4.15, 4.64, 1.69], [0.41, 5.76, 6.49], [4.0, 2.09, 5.48], [5.72, 9.89, 7.94], [4.13, 0.02, 1.12], [2.1, 1.51, 4.15], [4.89, 1.2, 3.45], [5.79, 6.37, 4.78], [0.52, 1.76, 5.85], [9.27, 9.48, 3.58], [9.14, 3.49, 2.05], [0.86, 3.2, 3.16], [0.35, 1.06, 8.21], [2.54, 5.36, 9.98], [1.51, 3.02, 9.4], [7.33, 8.09, 8.2], [9.79, 7.29, 7.97], [2.54, 4.64, 7.72], [5.84, 6.57, 2.38], [1.9, 3.66, 5.51], [7.69, 4.54, 9.58], [0.68, 0.46, 2.4], [10.4, 5.04, 9.1], [9.44, 1.47, 3.67], [4.84, 3.78, 7.17], [9.23, 2.75, 8.89], [7.58, 2.27, 0.16], [3.11, 6.49, 6.26], [2.63, 2.31, 7.38], [4.9, 1.52, 7.64]], "Fe": [[10.41, 1.96, 0.46], [7.68, 0.9, 7.95], [8.01, 6.59, 6.11], [6.61, 6.63, 10.1], [5.4, 8.8, 3.77], [5.58, 7.79, 6.57], [9.41, 8.62, 5.97], [1.68, 5.66, 4.45], [3.81, 6.33, 3.5], [10.47, 10.12, 10.29], [5.34, 2.57, 1.57], [6.94, 8.63, 1.72], [5.88, 4.2, 3.56], [8.72, 0.46, 1.56], [3.43, 3.46, 3.59], [0.36, 3.51, 7.3], [1.29, 8.1, 6.15], [0.82, 4.37, 0.79], [7.44, 10.03, 10.01], [5.6, 1.16, 9.85], [5.25, 8.86, 10.0], [0.04, 5.56, 2.64], [4.84, 10.3, 5.69], [3.54, 8.6, 7.63], [2.44, 0.09, 6.42], [6.95, 3.16, 7.93], [3.9, 8.3, 1.92], [7.2, 0.01, 3.74]], "Zr": [[9.41, 3.97, 4.86], [0.46, 7.28, 0.08], [4.81, 3.89, 9.67], [2.91, 0.41, 9.23], [6.71, 2.03, 5.49], [1.25, 8.13, 3.2], [2.61, 2.14, 1.36]]}}, "density": {"method": "The volume that VASP's r²SCAN gave after the learned potential's quench.", "known_error": "Against 31 measured amorphous metals it was 3% high on average, and its root-mean-square error in a change was 9%.", "g_per_cm3": 8.08}}